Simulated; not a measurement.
{"formula": "Sc2TaPd9", "space_group": "P4/mmm", "property": "plasma frequency and Fermi velocity", "method": {"name": "r²SCAN", "program": "The DFT code and BoltzTraP2 26.3.1", "known_error": "In our tests on 28 metals, its plasma frequencies missed the measured ones by 13% in the median and were mostly too high, most of all in the magnets Fe and FeSn, at 1.7 and 2.6 times the measured."}, "notes": ["BoltzTraP2 interpolated the bands from 300 irreducible k-points. The sums over the Fermi surface are at 300 K, without spin–orbit coupling. The plasma frequency is Drude's, unscreened. All electrons are taken to have one mean free path λ, which isn't calculated. Correlations that make electrons heavier are left out."], "values": {"plasma_frequency_eV": 3.32, "rms_fermi_velocity_1e5_m_per_s": 6.59, "resistivity_times_mean_free_path_1e-16_ohm_m2": 31.1, "lowest_plasma_frequency_eV": 3.31, "highest_plasma_frequency_eV": 3.33, "resistivity_times_mean_free_path_along_best_axis_1e-16_ohm_m2": 30.4, "resistivity_times_mean_free_path_along_worst_axis_1e-16_ohm_m2": 32.6}, "structure": {"cell": {"a": 3.953, "c": 11.902}, "sites": [["Sc", "2g", 0, 0, 0.3377], ["Ta", "1a", 0, 0, 0], ["Pd", "1c", 0.5, 0.5, 0], ["Pd", "2e", 0, 0.5, 0.5], ["Pd", "2h", 0.5, 0.5, 0.3296], ["Pd", "4i", 0, 0.5, 0.1595]], "relaxed_in": "r²SCAN", "starting_structure": "a calculated one from the Alexandria database"}, "ground_state": {"method": "r²SCAN", "program": "dft", "energy_above_hull_meV_per_atom": 0, "magnetic_order": "none"}, "notes_on_the_results": {"notes": ["The plasma frequency is 3.33 eV in the ab plane and 3.31 along c, with a root mean square of 3.32. On their own k-mesh, these sums have 0.15 states per eV and atom at the Fermi level.", "The resistivity times λ is 30.4 × 10⁻¹⁶ Ω m² in the ab plane and 32.6 along c, with a harmonic mean of 31.1."]}, "run_times": {"this_property": ["r²SCAN single point with band energies (12 atoms, 256 k-points, bands at 56 k-points): 21 s on 4 vCPUs (AMD EPYC).", "r²SCAN single point with band energies, 4 runs (12 atoms, 256 k-points): from 14 s (bands at 126 k-points) to 23 s (bands at 320 k-points) on 16 vCPUs (AMD EPYC), summing to 77 s.", "BoltzTraP2, band interpolation and Boltzmann transport, 3 runs (12 atoms): from 6 s (7 bands, 126 irreducible k-points) to 8 s (7 bands, 300 irreducible k-points) on 4 vCPUs (AMD EPYC), summing to 21 s.", "Together these used 23 vCPU-minutes."]}}